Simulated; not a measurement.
{"formula": "Li6BrCl5", "space_group": "C2/m", "property": "spin–orbit splittings at the band edges", "method": {"name": "r²SCAN with spin–orbit coupling", "program": "dft", "known_error": "In our tests on 11 semiconductors with no atom heavier than tellurium, r²SCAN's split-off energies were typically 5% under the measured ones (in Carrier and Wei, arXiv:cond-mat/0403409), while its gaps are usually too narrow, and its spin splittings have had only one test against measurement (Sakano et al., arXiv:1205.3005)."}, "notes": ["The bands, and so the gap, were made self-consistent with spin–orbit coupling, with no atom moved.", "The crystal has an inversion, which with time reversal keeps every level twofold, so no band's spins are split.", "Coordinates of k are in the reciprocal axes of the conventional cell.", "The remaining notes are on the crystal's structure and ground state.", "The gap of a halide in r²SCAN is typically 25 to 35% too narrow, by our tests."], "values": {"r²SCAN_gap_without_the_coupling_eV": 6.75, "r²SCAN_gap_with_the_coupling_eV": 6.71, "valence_top_at": "zone-boundary point k = (0, 1, 0)", "conduction_bottom_at": "Γ", "valence_spin_splitting_meV": 0, "valence_spin_splitting_coefficient_α_eV_Å": 0, "conduction_spin_splitting_meV": 0, "conduction_spin_splitting_coefficient_α_eV_Å": 0}, "structure": {"cell": {"a": 6.344, "b": 10.992, "c": 6.34, "beta": 109.46}, "sites": [["Li", "4i", 0.2597, 0, 0.7447], ["Li", "8j", 0.2431, 0.3277, 0.7467], ["Br", "2a", 0, 0, 0], ["Cl", "2d", 0, 0.5, 0.5], ["Cl", "4g", 0, 0.3336, 0], ["Cl", "4h", 0, 0.168, 0.5]], "relaxed_in": "r²SCAN", "starting_structure": "a calculated one from the Alexandria database"}, "ground_state": {"method": "r²SCAN", "program": "dft", "energy_above_hull_meV_per_atom": 7, "magnetic_order": "none"}, "notes_on_the_results": {"notes": ["Without the coupling, the valence edge at the zone-boundary point k = (0, 1, 0) has three levels within 444 meV. With it, the second pair of levels there lies 350 meV lower than the first, and the third 533 meV lower. The closest fit to one threefold level has a split-off energy of 224 meV. That doesn't count as a value, since levels so far apart may be unrelated, and fit by chance.", "Without the coupling, the conduction edge isn't a threefold level that lies clear of the other bands, so it gets no split-off energy."]}, "run_times": {"this_property": ["r²SCAN+SOC single point with band energies (12 atoms, 60 k-points, with a search for the band edges over many further k-points): 18 s on 16 vCPUs (Intel Xeon)."]}}